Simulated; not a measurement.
{"formula": "Ho2CdGe2", "space_group": "P4/mbm", "property": "surface energy and work function", "of": {"face": "(0 0 1)", "terminations": ["2 Ho, with CdGe2 at 2.08 Å beneath it as cut", "CdGe2, with 2 Ho at 2.08 Å beneath it as cut"]}, "method": {"name": "r²SCAN on a slab", "program": "our DFT code", "known_error": "In our r²SCAN tests, work functions were 0.2 eV too low on average and up to 0.7 (37 faces of 16 crystals), and five elements' mean surface energies within 21% of measurement; compounds' are untested."}, "notes": ["The surface stress is rough: in our test on one face of a metal, it went from 0.8 to 1.9 N/m with the mesh and the thickness.", "The cut breaks 22.8 Ho–Ge (2.92 to 3.04 Å) and 15.2 Ho–Cd (3.38 Å) bonds per nm², for the two new faces together.", "The slab's two sides differ, so its energy and stress are their means, and any pair of numbers is in the order of the terminations.", "The slab is bare and stoichiometric. A learned potential (PET-OMat) chose its cut and starting positions, from which r²SCAN relaxed it, with its middle held. A reconstruction may have been missed, and no other thickness was tried.", "The remaining notes are on the crystal's structure and ground state.", "Ho is calculated as trivalent, with its 4f electrons held in the core, so their moment and levels are left out. Its PAW file is pslibrary's, regenerated with an added f projector that was set by agreement with VASP."], "values": {"mean_surface_energy_J_per_m2": 1.74, "work_function_eV": [3.63, 4.68], "mean_tensile_surface_stress_averaged_over_directions_N_per_m": 0.0, "outer_atoms_move_out_from_slab_middle_A": [{"Ho": -0.1}, {"Cd": -0.33, "Ge": -0.03}]}, "structure": {"cell": {"a": 7.248, "c": 4.156}, "sites": [["Ho", "4g", 0.1784, 0.6784, 0], ["Cd", "2b", 0, 0, 0.5], ["Ge", "4h", 0.3785, 0.8785, 0.5]], "relaxed_in": "r²SCAN", "starting_structure": "a calculated one from the Open Quantum Materials Database", "slab": {"atoms": 30, "thickness_A": 12.5, "surface_cell": {"a": 7.25, "b": 7.25, "gamma": 90.0}}}, "ground_state": {"method": "r²SCAN", "program": "our DFT code", "energy_above_hull_meV_per_atom": 0, "magnetic_order_without_4f_moments": "none"}, "run_times": {"this_property": ["The learned potential PET-OMat, first guess at the structure, which DFT may not use (10 atoms): 8 s on 4 vCPUs (Intel Xeon).", "The learned potential PET-OMat, screening and relaxations of candidate slabs, 4 runs (at most 112 atoms): from 25 s (1 face) to 2.3 min (11 faces) on 16 vCPUs, summing to 3.9 min.", "Our DFT code, r²SCAN relaxation in a fixed cell, 5 runs (cell with vacuum): from 31 s (30 atoms, 36 k-points, 6 steps) to 1.9 min (30 atoms, 36 k-points, 5 steps) on 16 vCPUs, summing to 5.8 min.", "Our DFT code, r²SCAN single point, 9 runs: from 7 s (10 atoms, 1,024 k-points) to 2.7 min (40 atoms, 52 k-points, cell with vacuum) on 16 vCPUs, summing to 8.5 min.", "Together these used 4.9 vCPU-hours.", "These runs were for 5 cuts of its faces together."]}}